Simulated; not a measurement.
{"formula": "Mg5SeS4", "space_group": "I4/mmm", "property": "point defect", "of": {"defect": "N on S's site", "site": ["S", "4e", 0, 0, 0.2989]}, "method": {"name": "r²SCAN supercell at one k-point, searched from several starting structures in PBEsol, corrected for its size, and set against HSE06's band edges", "program": "VASP 6.6.1, with our DFT code for the band edges and the permittivity, and pydefect 0.10.1 for the correction", "known_error": "Twenty-four acceptors' levels were 0.26 eV from measured ones on average, and mostly too deep, and localised holes were up to 0.8 eV too deep; formation energies were 0.5 eV off for Schottky and Frenkel pairs, nearly all in halides, and a like calculation of neutral oxygen vacancies was 0.8 eV off."}, "notes": ["Charges from +1 to −1 were calculated, in a supercell of 90 atoms whose images lie 11.2 Å apart. There, at one mean-value k-point, away from Γ, VASP relaxed eleven defect structures with PBEsol, and then, with r²SCAN, the best at each charge that the defect held. A relaxation stops, often at its first step in the second functional, once it is predicted to gain under 4 meV more in the first or 8 meV in the second, and that gain is counted. One that runs out of steps may have up to 50 meV left. The size correction (after Kumagai and Oba) uses a static permittivity of 15.5 to 15.9 by axis. Of two sites it is on the one that is lowest at a charge of −1, by 0.00 eV in PBEsol. Its other charges were started only there, and on another site its levels may differ.", "Aligned by the mean electrostatic potential, HSE06's valence-band top lies 0.40 eV below r²SCAN's, and its conduction-band bottom 0.07 eV below r²SCAN's, whose gap is 3.19 eV with the supercell's settings. Unless it is said below, a deep level stays put while those edges move, so its depth changes by that edge's shift.", "The remaining notes are on the crystal's structure and ground state.", "The gap in r²SCAN is typically 20 to 30% too narrow, by our tests."], "caution": "Some of these results are doubtful; see the notes after them.", "structure": {"cell": {"a": 3.722, "c": 26.274}, "sites": [["Mg", "2a", 0, 0, 0], ["Mg", "4e", 0, 0, 0.2003], ["Mg", "4e", 0, 0, 0.3964], ["Se", "2b", 0, 0, 0.5], ["S", "4e", 0, 0, 0.1018], ["S", "4e", 0, 0, 0.2989]], "relaxed_in": "r²SCAN", "starting_structure": "a calculated one from the Alexandria database"}, "values": {"host_band_gap_eV": 3.51, "stable_charges": [1, 0, -1], "transition_levels": [{"charges": "+1/0", "above_valence_band_eV": null, "below_conduction_band_eV": null}, {"charges": "0/-1", "above_valence_band_eV": 0.69, "below_conduction_band_eV": 2.82, "kind": "hole localised at the defect"}], "formation_energy_with_fermi_level_at_valence_band_top_eV": {"+1": 2.1, "0": 2.22, "-1": 2.91}, "formation_energy_with_fermi_level_in_mid_gap_eV": 1.16, "growth_for_these_energies": {"favours_the_defect": "most", "chemical_potentials_from_elements_at_0_K_eV": {"N": -1.03, "S": -2.5}, "in_equilibrium_with": ["the phases into which the crystal would decompose, in its place", "N₂ gas at 1000 K and 1 bar", "solid MgS from the Materials Project", "solid Mg₃N₂ from the Materials Project"]}, "unpaired_electrons": {"+1": 0, "0": 1, "-1": 0}, "capture_of_a_carrier": {"charge_before": 0, "captures": "electron", "zero_phonon_line_eV": 2.82, "relaxation_energy_eV": 1.13, "mean_phonon_energy_meV": 34, "huang_rhys_factor": 33.1, "classical_barrier_to_nonradiative_capture_eV": 0.64, "emission_peak_if_radiative_eV": 1.7, "emission_width_at_300_K_eV": 0.61}}, "ground_state": {"method": "r²SCAN", "program": "our DFT code", "energy_above_hull_meV_per_atom": 13, "magnetic_order": "none"}, "notes_on_the_results": {"notes": ["The level (+1/0) isn't settled, since if the localised hole comes out too deep, it comes out too near the valence band. The crossing (+1/−1) doesn't depend on that, and lies 0.41 eV above the valence-band top. At the level (0/−1) the hole is localised on a single N (one with 6 Mg neighbours). Its energy is taken from the orbital that it empties, in the distorted cell with that orbital filled, since r²SCAN would spread it out, and moves with the valence-band top from r²SCAN to HSE06.", "At a charge of −1, it has 6 Mg at 2.20 to 2.27 Å, where S had 6 Mg at 2.56 to 2.63 Å. At a charge of +1, it has 1 S at 1.89 Å and 4 Mg at 2.15 to 2.31 Å, where S had 6 Mg at 2.56 to 2.63 Å (of which 2 Mg are now 3.72 to 3.84 Å away), and lies 1.1 Å off the site. At a charge of 0 the defect has the localised hole. 74% of its orbital is on one N. The N's 6 bonds to Mg, of 2.20 to 2.27 Å, lengthen by between 0.02 and 0.51 Å.", "These energies put the crystal 13 meV per atom above its competing phases of other formulas, which is within the functional's error, so it is taken as level with them, which narrows the chemical potentials' range or fixes them.", "At a charge of 0 the defect can capture an electron from the conduction-band bottom, which frees 2.82 eV. The atoms then move, by 3.6 amu^½ Å in mass-weighted distance, and give 1.13 eV to phonons, so the emission peaks at 1.70 eV. Of that relaxation, 0.24 eV is the correction for the cell's size, mostly for the ions' polarisation beyond it. The motion and its forces are only those within the cell. By the forces that set off that motion, the phonons' mean energy is 34 meV, and so the Huang–Rhys factor is 33. That makes the band 0.46 eV wide at half its height in the cold, and 0.61 eV at 300 K. The two states' parabolas cross 0.64 eV up, which is the classical barrier to capture without light. Any error in HSE06's gap passes into these energies. Stiff modes rule the phonons' mean energy, so the Huang–Rhys factor is a lower bound. In our tests in GaN, this method's emission peaks were 0.15 to 0.9 eV too low.", "These numbers aren't settled, and are only for information. Counted from the valence-band top, the runs put the level (+1/0) at 0.13 eV.", "N₂ is taken as no richer than at 1000 K and 1 bar, and all else is at 0 K. With the Fermi level less than 0.60 eV below the conduction-band bottom its energy is below zero, so it would form until it had pushed the Fermi level back.", "The charge 0 is stable by only 0.28 eV, which is within this method's error, so it may not be stable at all. Only the nearest neighbours are listed, so longer bonds may be left out. HSE06 often makes so wide a gap too narrow, by a few tenths of an eV or, in the widest, by over 2 eV, so levels may lie further from one edge or both than is given, and one just inside the true gap may be missed. The edges' error also passes into the formation energies of charged states, and of those with a shallow or localised carrier."]}, "run_times": {"this_property": ["Our DFT code, r²SCAN single point (10 atoms, 49 k-points): 6 s on 4 vCPUs (AMD EPYC).", "Our DFT code, HSE06 single point with band energies (10 atoms, 25 k-points, bands at 4 k-points): 22 s on 16 vCPUs (AMD EPYC).", "Our DFT code, r²SCAN single point with band energies (10 atoms, 144 k-points, bands at 4 k-points): 6 s on 4 vCPUs (AMD EPYC).", "Our DFT code, r²SCAN DFPT Γ-point phonons, permittivity and Born charges with their ground state (10 atoms, 49 k-points, further k-points of its own for the field's response): 23 s on 16 vCPUs (Intel Xeon).", "pydefect, finite-size charge corrections, 19 runs: 2 to 6 s each on 4 vCPUs (AMD EPYC), summing to 61 s.", "Its runs, timed or not, include those on the perfect crystal, and any on an element, but not those behind its hull of competing phases."]}}